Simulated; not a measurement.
{"reaction": "RuH2(CO)4 → RuH2(CO)3 + CO", "what": "Loss of CO from tetracarbonyldihydridoruthenium as a neutral molecule, in the gas", "ligands": {"CO": "carbonyl"}, "about": "Each species is calculated as one uncharged molecule in vacuum, in its lowest form found, whatever its form in a real solid, liquid or vapour. Molecules are chosen to fill series, and some have never been made.", "method": {"program": "The DFT code, in Gaussian basis sets, with all electrons and scalar relativity (X2C).", "structures": "Shapes, conformers and spins were searched with the learned potential OrbMol-v2. The lowest few of each spin were then relaxed in PBE0-D3(BJ), which also gave the harmonic vibrations. That used x2c-TZVPPall on C and H, and the energies' basis on other atoms.", "energies": "Single points on those structures, each with a search for lower electronic states, in x2c-TZVPPall (quadruple zeta from K on) with added diffuse functions, and with no counterpoise correction. Open shells are unrestricted, and so is a singlet where that lowers it. Each species has the spin that is lowest in ωB97M-V, which is the main method. ωB97M(2) is a double hybrid. Its second-order term can fail badly for a partly filled d shell, above all in the first row.", "CCSD(T)": "On restricted Hartree–Fock orbitals, in x2c-TZVPPall, plus MP2's change on going to x2c-QZVPPall with added diffuse functions. Hf to Hg instead have cc-pwCVTZ-PP and cc-pwCVQZ-PP, with core potentials. The valence is correlated, with any shells just under it, and the rest is frozen. It isn't extrapolated to a complete basis.", "thermal_terms": "An ideal gas at 1 bar, of rigid rotors with PBE0-D3(BJ)'s unscaled harmonic vibrations. The entropy of modes under about 100 cm⁻¹ is damped by Grimme's formula. Only one conformer counts, so entropies and free energies of floppy molecules are rough. All the methods share these terms, and the spin–orbit shift.", "charges_and_bond_orders": "Intrinsic charges and spin populations come from the DFT code's own form of intrinsic atomic orbitals, and bond orders are Wiberg–Mayer indices in similar orbitals.", "spin_orbit_coupling": "Its shift is that of self-consistent two-component PBE0, in a triple-zeta basis with spin–orbit core potentials on heavy atoms. A light degenerate radical has its first-order lowering instead, and a free F, Cl or Br atom has its hydride's shift plus that lowering (an atom's from the DFT code's built-in PBE atom)."}, "check_against_measurements": "On 25 measured binding enthalpies of neutral ligands (mostly CO on transition metals, and amines and ethers on group 13), ωB97M-V is off by a mean of 13 kJ/mol (12%), and misses the marks that were set beforehand. Its changes between like molecules are 52% off, and 23 of the 27 clear ones have the right sign. The other methods' mean errors are PBE0-D3(BJ) 14% (a miss), r²SCAN-D4 17% (a miss), ωB97M(2) 27% (a miss), CCSD(T) 9.9% on 18. CCSD(T)'s leaves out 2 cases with a free Cu atom or opposed spins, withheld by a rule made after this check showed that such values can be far off.", "check_of_the_search": "Of 139 random reactions that were searched again, with 2.5 times the effort and other random starts, 0 of 263 species and 2 of 32 saddles came out over 4 kJ/mol lower. The largest fall in a barrier was 41 kJ/mol (13%). The reaction enthalpies moved by a mean of 0.1 kJ/mol (0.04%). That leaves out 1 whose repeat hadn't ended.", "products_less_reactants": {"enthalpy_at_298_K_kJ_per_mol": {"ωB97M-V": 148.2, "PBE0-D3(BJ)": 163.0, "r²SCAN-D4": 168.2, "ωB97M(2)": 163.8, "CCSD(T)": 152.7}, "agreement": "The 5 values agree on its sign. They span 20 kJ/mol, or 13% of ωB97M-V's.", "its_parts_kJ_per_mol": {"ωB97M-V electronic energy": 154.3, "spin–orbit shift": -0.3, "PBE0-D3(BJ) zero-point energy": -8.7, "heating to 298 K": 2.9}, "PBE0-D3(BJ)_entropy_at_298_K_J_per_mol_K": 161, "ωB97M-V_Gibbs_energy_at_1_bar_kJ_per_mol": {"298 K": 100, "500 K": 67, "700 K": 33}, "D3(BJ)_dispersion's_part_of_PBE0's_value_kJ_per_mol": 5.8}, "the_broken_bond_in_PBE0-D3(BJ)": {"ligand": "CO", "distances_Å": {"Ru–C": 1.964}, "bond_order": 0.72, "relaxed_force_constant_N_per_m": 230, "ligand's_intrinsic_charge_e": -0.05, "ligand's_Bader_charge_e": -0.12, "electronic_energy_to_part_the_unrelaxed_fragments_kJ_per_mol": 180, "their_relaxation_afterwards_kJ_per_mol": {"the rest": -10, "the ligand": -1}}, "ceilings_on_the_rate": {"method": "A rough ceiling, as no path was searched: the equilibrium constant, times the rate at which the two products would rejoin if every collision of hard spheres 5 Å across did so, and at most kT/h. A barrier to rejoining, a change of spin or the need to line up makes the real rate lower, perhaps by powers of ten. It's the forward rate alone, in the high-pressure limit, so a small molecule at a reactor's pressure can be far slower, and a surface far faster. The rates aren't checked against measurements, and an error of 10 kJ/mol changes one 8-fold at 300 °C. The methods share their entropies, whose error can be tenfold too, and isn't in the spread.", "200 °C": {"log10_of_the_rate_per_s": {"ωB97M-V": 2.0, "PBE0-D3(BJ)": 0.4, "r²SCAN-D4": -0.2, "ωB97M(2)": 0.3, "CCSD(T)": 1.6}, "spread_across_methods_in_powers_of_ten": 2.2, "in_ωB97M-V": {"set_by": "the products' parting", "ΔH_kJ_per_mol": 147, "log10_of_the_prefactor_of_exp(−ΔH/RT)_per_s": 18.3}}, "300 °C": {"log10_of_the_rate_per_s": {"ωB97M-V": 4.9, "PBE0-D3(BJ)": 3.5, "r²SCAN-D4": 3.1, "ωB97M(2)": 3.5, "CCSD(T)": 4.5}, "spread_across_methods_in_powers_of_ten": 1.8, "in_ωB97M-V": {"set_by": "the products' parting", "ΔH_kJ_per_mol": 146, "log10_of_the_prefactor_of_exp(−ΔH/RT)_per_s": 18.2}}, "400 °C": {"log10_of_the_rate_per_s": {"ωB97M-V": 6.9, "PBE0-D3(BJ)": 5.7, "r²SCAN-D4": 5.3, "ωB97M(2)": 5.7, "CCSD(T)": 6.5}, "spread_across_methods_in_powers_of_ten": 1.6, "in_ωB97M-V": {"set_by": "the products' parting", "ΔH_kJ_per_mol": 145, "log10_of_the_prefactor_of_exp(−ΔH/RT)_per_s": 18.1}}}, "species": [{"species": "RuH2(CO)4", "name": "tetracarbonyldihydridoruthenium", "formula": "C4H2O4Ru", "spin": "singlet", "spins_tried": ["singlet", "triplet", "quintet"], "starts_relaxed": {"by the learned potential": 26, "by DFT, until clearly higher": 3}, "in_PBE0-D3(BJ)": {"bonds_to_the_centre": [{"ligand": "H", "count": 2, "distances_Å": {"Ru–H": 1.634}, "bond_order": 0.55, "relaxed_force_constant_N_per_m": 222, "ligand's_intrinsic_charge_e": -0.18}, {"ligand": "CO", "count": 2, "distances_Å": {"Ru–C": 1.93}, "bond_order": 0.76, "relaxed_force_constant_N_per_m": 262, "ligand's_intrinsic_charge_e": -0.01}, {"ligand": "CO", "count": 2, "distances_Å": {"Ru–C": 1.964}, "bond_order": 0.72, "relaxed_force_constant_N_per_m": 230, "ligand's_intrinsic_charge_e": -0.05}], "angles_degrees": {"C–Ru–C": [97, 101, 158], "C–Ru–H": [82, 88, 171], "H–Ru–H": [82]}, "centre's_charge_e": {"intrinsic": 0.49, "Bader": 0.75}, "dipole_moment_D": 0.78, "highest_filled_level_eV": -8.29, "orbital_gap_eV": 7.05, "zero_point_energy_kJ_per_mol": 128.2, "entropy_at_298_K_J_per_mol_K": 413, "strongest_harmonic_infrared_bands_[cm⁻¹,km/mol]": [[709, 104], [768, 84], [797, 125], [2150, 2432], [2161, 597]], "atoms_Å": "Ru 0.000 0.000 0.000; H -0.359 0.771 -1.395; H -0.195 1.498 0.624; C -1.923 -0.015 0.160; O -3.050 0.070 0.222; C 1.757 0.697 -0.393; O 2.742 1.191 -0.651; C 0.168 -1.667 -1.024; O 0.250 -2.596 -1.667; C 0.398 -0.646 1.812; O 0.620 -0.959 2.878"}}, {"species": "RuH2(CO)3", "name": "tricarbonyldihydridoruthenium", "formula": "C3H2O3Ru", "spin": "singlet", "spins_tried": ["singlet", "triplet", "quintet"], "starts_relaxed": {"by the learned potential": 28, "by DFT, until clearly higher": 4}, "in_PBE0-D3(BJ)": {"bonds_to_the_centre": [{"ligand": "H", "count": 1, "distances_Å": {"Ru–H": 1.648}, "bond_order": 0.55, "relaxed_force_constant_N_per_m": 208, "ligand's_intrinsic_charge_e": -0.24}, {"ligand": "H", "count": 1, "distances_Å": {"Ru–H": 1.541}, "bond_order": 0.88, "relaxed_force_constant_N_per_m": 297, "ligand's_intrinsic_charge_e": 0.01}, {"ligand": "CO", "count": 1, "distances_Å": {"Ru–C": 1.945}, "bond_order": 0.82, "relaxed_force_constant_N_per_m": 238, "ligand's_intrinsic_charge_e": -0.08}, {"ligand": "CO", "count": 2, "distances_Å": {"Ru–C": 1.924}, "bond_order": 0.81, "relaxed_force_constant_N_per_m": 248, "ligand's_intrinsic_charge_e": -0.04}], "angles_degrees": {"C–Ru–C": [98, 159], "C–Ru–H": [81, 84, 88, 175], "H–Ru–H": [87]}, "centre's_charge_e": {"intrinsic": 0.39, "Bader": 0.66}, "dipole_moment_D": 1.25, "highest_filled_level_eV": -7.82, "orbital_gap_eV": 4.77, "zero_point_energy_kJ_per_mol": 106.1, "entropy_at_298_K_J_per_mol_K": 377, "strongest_harmonic_infrared_bands_[cm⁻¹,km/mol]": [[423, 72], [672, 43], [748, 37], [2121, 1728], [2129, 928]], "atoms_Å": "Ru 0.000 0.000 0.000; H 1.427 0.549 -0.615; H -0.624 0.379 -1.357; C -1.760 -0.604 0.565; O -2.821 -0.932 0.811; C -0.213 1.872 0.388; O -0.306 2.998 0.490; C 0.552 -1.591 -0.931; O 0.896 -2.451 -1.584"}}, {"species": "CO", "name": "carbon monoxide", "formula": "CO", "smiles": "[C-]#[O+]", "spin": "singlet"}], "run_times": ["search over shapes, conformers and spins, with the learned potential OrbMol-v2, 3 runs (2 to 11 atoms): 11 to 78 s each on 4 vCPUs (AMD EPYC, Intel Xeon).", "PBE0-D3(BJ) relaxations and vibrations, in the DFT code (11 atoms): 281 s on 8 vCPUs (AMD EPYC).", "single points in four functionals, with PBE0's charges and bond orders, in the DFT code (11 atoms): 71 s on 8 vCPUs (AMD EPYC).", "PBE0-D3(BJ) relaxations and vibrations, in the DFT code, 2 runs (2 to 9 atoms): 6 to 532 s each on 4 vCPUs (AMD EPYC).", "single points in four functionals, with PBE0's charges and bond orders, in the DFT code, 2 runs (2 to 9 atoms): 9 to 187 s each on 4 vCPUs (AMD EPYC).", "PBE0 single points without and with spin–orbit coupling, in the DFT code, 3 runs (2 to 11 atoms): 3 to 18 s each on 4 vCPUs (AMD EPYC).", "CCSD(T) in a triple-zeta basis, and MP2 in a quadruple-zeta one, in the DFT code, 2 runs (9 to 11 atoms): 56 to 128 s each on 16 vCPUs (AMD EPYC).", "CCSD(T) in a triple-zeta basis, and MP2 in a quadruple-zeta one, in the DFT code (2 atoms): 3 s on 4 vCPUs (AMD EPYC).", "PBE0-D3(BJ) single points of the two unrelaxed fragments, in the DFT code (9 atoms): 20 s on 4 vCPUs (AMD EPYC)."]}